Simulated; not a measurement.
{"formula": "Np2AsON", "space_group": "P3m1", "property": "optical response and colour of a metal", "method": {"name": "r²SCAN", "program": "dft", "known_error": "In our tests on 21 metals, its reflectance near 633 nm missed the measured one by 4 percentage points in the median, but by 19 to 28 in copper, TiN and AuAl₂, and in an earlier test by 38 in VN."}, "notes": ["The spectrum is that of independent particles, without local fields or spin–orbit coupling. The free electrons' damping isn't calculated, but taken as 0.1 eV. The transitions between bands are smeared by 0.1 eV, and their lifetimes, which would smooth peaks and dips, are left out.", "A reflectance is a flat surface's at normal incidence, and the colour is that of its mirror reflection in daylight. They and ε are means over polarisations. The film is free-standing and has that mean ε, and the sunlight is AM1.5G. The sphere is far smaller than the wavelength, and a value for a range is a mean over photon energy. The dip is the lowest clear local minimum from 390 to 750 nm, and its place is only rough.", "These are the figures of the magnetic order that is given, and can change much with that order. The plasma energy and colour can be far off if the moments are false. Correlation, which makes the electrons of a narrow f band heavier, is left out, so the real plasma energies are probably lower. r²SCAN misplaces the f levels of Np, so the transitions from or to them are unreliable.", "The remaining notes are on the crystal's structure and ground state.", "A partly filled 5f shell has several states in r²SCAN, and a calculation can end in one that is up to 0.1 eV per atom above the lowest, with another gap and another ranking of the magnetic orders. In our tests, r²SCAN's volumes for metals with moments on uranium, plutonium or americium ran from 6% too small to 15% too large.", "The ground state's moments on neptunium are the spins alone, without the orbital moments that spin–orbit coupling brings. The real moments on neptunium, and their order, may be quite different, and in many such metals they vanish.", "DFT can miss strong correlation in the 5f bands of neptunium, so the real states at the Fermi level may be quite different.", "r²SCAN can give a metal moments that are too large, or that the real one lacks, and can choose the wrong order."], "caution": "Some of these results are doubtful; see the notes after them.", "values": {"unscreened_plasma_energy_of_free_electrons_eV": null, "polarisation_of_plasmon_and_onset": "none, as they are those of the mean ε", "lowest_plasmon_eV": null, "interband_onset_eV": null, "reflectance_percent": {"450 nm": 33, "550 nm": 38, "633 nm": 44, "650 nm": 44}, "permittivity_at_633_nm": {"ε1": 8.6, "ε2": 16}, "dip_in_reflectance": {"wavelength_nm": 720, "reflectance_percent": 40}, "interband_ε2": {"0.5 eV": 6.9, "0.75 eV": 14, "1 eV": 13, "1.25 eV": 14, "1.5 eV": 13, "2 eV": 16, "3 eV": 9.0, "5 eV": 6.3}, "colour_CIELAB": {"L*": 69, "a*": 3, "b*": 6, "C*": 7}, "sunlight_absorbed_by_an_opaque_piece_percent": 59, "daylight_through_a_10_nm_film_percent": 36, "width_of_hyperbolic_range_eV": 0.0, "absorption_of_a_small_sphere_in_water_um2_per_um3": {"400 to 700 nm": 14, "700 to 1350 nm": 4.4}, "mean_interband_ε2_from_800_to_2500_nm": 13}, "structure": {"cell": {"a": 3.87, "c": 6.771}, "sites": [["Np", "1a", 0, 0, 0], ["Np", "1b", "1/3", "2/3", 0.431], ["As", "1c", "2/3", "1/3", 0.7126], ["O", "1a", 0, 0, 0.3434], ["N", "1b", "1/3", "2/3", 0.0931]], "relaxed_in": "r²SCAN", "starting_structure": "a guess, made by putting other elements into another crystal's structure, and relaxing or resizing it with learned potentials"}, "ground_state": {"method": "r²SCAN", "program": "dft", "energy_above_hull_meV_per_atom": 0, "magnetic_order": "ferromagnetic"}, "notes_on_the_results": {"notes": ["In this method it is a semimetal, whose few free carriers depend on how the Fermi level is smeared. Their plasma energy comes out about 0.4 eV (0.4 across c and 0.2 along c), which is too rough to count as a value, and the plasmon gets none either.", "Up to 8 eV, the mean ε₂ of the transitions between bands has local peaks of 14 at 1.2 eV and 16 at 2.0 eV. It is already over 1 at 0.3 eV, the lowest energy that is looked at, so no onset is given.", "At 633 nm, depending on the polarisation, it reflects 42% across c and 49% along c, a contrast of 6 points by the unrounded values.", "The absorption of a small sphere of it in water has no strong, clear peak between 0.5 and 5 eV, but rises to 40 μm² per μm³ by 5 eV. The sphere's plasmon needs ε₁ near −3.5 and a small ε₂.", "The remaining notes are on the crystal's structure and ground state.", "The ground state's bands, in r²SCAN, touch or overlap only slightly, and that functional can close a real gap.", "Spin–orbit coupling takes the ground state's density of states at the Fermi level from 0.17 to 0.21 per eV per atom."]}, "run_times": {"this_property": ["r²SCAN single point with independent-particle optics (5 atoms, 1,352 k-points, 51 empty bands, k·p interpolation between the k-points, spin-polarised): 9.9 min on 16 vCPUs (AMD EPYC)."]}}